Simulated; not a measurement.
{"formula": "PtGe2", "space_group": "Pnnm", "property": "core-level binding energy in X-ray photoemission", "of": {"line": "Pt 4f7/2"}, "method": {"name": "HSE06 without the valence electrons' spin–orbit coupling, with a core electron lifted to the Fermi level on one atom in a supercell of 24 atoms, and the valence electrons relaxed (ΔSCF)", "program": "dft", "known_error": "In our tests without moments, this calculation in HSE06 put 15 measured lines of elements past Ti too low by 0.4 to 2.8 eV, so only differences between one element's crystals should be set against measurements."}, "notes": ["The energies are the calculation's own, with no measured line to set their scale. In the supercell, the DFT code's search for a lower state of the electrons was off. Satellites, vibrations and surfaces are left out."], "caution": "The crystal's structure or ground state is in some doubt; see the notes after the results.", "values": {"binding_energy_from_the_fermi_level_eV": 70.98, "counted_from": "the Fermi level"}, "structure": {"cell": {"a": 5.763, "b": 6.227, "c": 2.961}, "sites": [["Pt", "2a", 0, 0, 0], ["Ge", "4g", 0.1679, 0.3731, 0]], "relaxed_in": "r²SCAN", "starting_structure": "a measured one from the Crystallography Open Database"}, "ground_state": {"method": "r²SCAN", "program": "dft", "energy_above_hull_meV_per_atom": 16, "magnetic_order": "none"}, "notes_on_the_results": {"notes": ["The same calculation in plain r²SCAN gives 72.09 eV. Part of that difference is the core's own, and alike in all of the element's crystals.", "The remaining notes are on the crystal's structure and ground state.", "Learned potentials relaxed some other structures of this formula and put them higher, and DFT didn't calculate them, so one may still be lower."]}, "run_times": {"this_property": ["HSE06 single point (6 atoms, 256 k-points): 42 s on 16 vCPUs (AMD EPYC).", "HSE06 ΔSCF core-level binding energy from a ground state and a spin-polarised core-hole run (24 atoms, 4×4×4 k-mesh): 14 min on 32 vCPUs (AMD EPYC).", "r²SCAN single point (6 atoms, 256 k-points): 10 s on 4 vCPUs (AMD EPYC).", "r²SCAN ΔSCF core-level binding energy from a ground state and a spin-polarised core-hole run (24 atoms, 4×4×4 k-mesh): 31 s on 16 vCPUs (AMD EPYC).", "Together these used 7.8 vCPU-hours."]}}